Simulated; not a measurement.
{"formula": "In2Se3", "space_group": "Imm2", "property": "point defect", "of": {"defect": "Mg on In's site"}, "method": {"name": "r²SCAN+rVV10 supercell at one k-point, searched from several starting structures in PBEsol, corrected for its size, and set against HSE06's band edges", "program": "VASP 6.6.1, with our DFT code for the band edges and the permittivity, and pydefect 0.10.1 for the correction", "known_error": "Twenty-four acceptors' levels were 0.26 eV from measured ones on average, and mostly too deep, and localised holes were up to 0.8 eV too deep; formation energies were 0.5 eV off for Schottky and Frenkel pairs, nearly all in halides, and a like calculation of neutral oxygen vacancies was 0.8 eV off."}, "notes": ["Charges from +1 to −1 were calculated, in a supercell of 50 atoms whose images lie 12.3 Å apart. There, at one mean-value k-point, away from Γ, VASP relaxed eight defect structures with PBEsol, and then, with r²SCAN+rVV10, the best at each charge that the defect held. A relaxation stops, often at its first step in the second functional, once it is predicted to gain under 4 meV more in the first or 8 meV in the second, and that gain is counted. One that runs out of steps may have up to 50 meV left. The size correction (after Kumagai and Oba) uses a static permittivity of 9.5 to 16.2 by axis.", "Only the nearest neighbours are listed, so longer bonds may be left out."], "caution": "Some of these results are doubtful; see the notes after them.", "values": {"host_band_gap_eV": 1.13, "stable_charges": [0, -1], "further_charges_may_be_stable": true, "transition_levels": [{"charges": "0/-1", "above_valence_band_eV": 0.52, "below_conduction_band_eV": 0.61, "kind": "hole localised at the defect"}], "formation_energy_with_fermi_level_at_valence_band_top_eV": {"0": 0.68, "-1": 1.2}, "formation_energy_with_fermi_level_in_mid_gap_eV": 0.63, "growth_for_these_energies": {"favours_the_defect": "most", "chemical_potentials_from_elements_at_0_K_eV": {"Mg": -3.1, "In": -1.65}, "in_equilibrium_with": ["elemental Se", "solid MgIn₂Se₄ from the Materials Project"]}, "unpaired_electrons": {"0": 1, "-1": 0}, "capture_of_a_carrier": {"charge_before": 0, "captures": "electron", "zero_phonon_line_eV": 0.61, "relaxation_energy_eV": 0.47, "mean_phonon_energy_meV": 17, "huang_rhys_factor": 27.5, "classical_barrier_to_nonradiative_capture_eV": 0.01, "emission_peak_if_radiative_eV": null, "emission_width_at_300_K_eV": null}}, "structure": {"cell": {"a": 4.084, "b": 12.31, "c": 5.777}, "sites": [["In", "4d", 0, 0.1584, 0], ["Se", "2a", 0, 0, 0.2767], ["Se", "4d", 0, 0.3473, 0.2102]], "relaxed_in": "r²SCAN+rVV10", "starting_structure": "a guess, made by putting other elements into another crystal's structure, and relaxing or resizing it with learned potentials"}, "ground_state": {"method": "r²SCAN+rVV10", "program": "our DFT code", "energy_above_hull_meV_per_atom": 14, "magnetic_order": "none"}, "notes_on_the_results": {"notes": ["Aligned by the mean electrostatic potential, HSE06's valence-band top lies 0.32 eV below r²SCAN+rVV10's, and its conduction-band bottom 0.19 eV above r²SCAN+rVV10's, whose gap is 0.62 eV with the supercell's settings. Unless it is said below, a deep level stays put while those edges move, so its depth changes by that edge's shift.", "At the level (0/−1) the hole is localised on a single Se (one with 1 In and 1 Mg neighbours). Its energy is taken from the orbital that it empties, in the distorted cell with that orbital filled, since r²SCAN would spread it out, and moves with the valence-band top from r²SCAN to HSE06. It isn't known whether the defect can turn positive, since no starting structure put a second hole into the first one's distortion.", "At a charge of −1, it has 4 Se at 2.48 to 2.61 Å, where In had 4 Se at 2.52 to 2.64 Å. At a charge of 0 the defect has the localised hole. 55% of its orbital is on one Se, with 30% in all on two more Se nearby. The first Se's bond to Mg, of 2.48 Å, lengthens by 0.08 Å, and its bond to In, of 2.48 Å, lengthens by 0.07 Å. Farther out, two Se at 4.13 Å move most, by 0.45 to 0.49 Å inwards.", "At a charge of 0 the defect can capture an electron from the conduction-band bottom, which frees 0.61 eV. The atoms then move, by 6.9 amu^½ Å in mass-weighted distance, and give 0.47 eV to phonons, so the emission peaks at 0.15 eV. Of that relaxation, 0.10 eV is the correction for the cell's size, mostly for the ions' polarisation beyond it. The motion and its forces are only those within the cell. By the forces that set off that motion, the phonons' mean energy is 17 meV, and so the Huang–Rhys factor is 27. That makes the band 0.21 eV wide at half its height in the cold, and 0.37 eV at 300 K. The two states' parabolas cross 0.01 eV up, which is the classical barrier to capture without light. Any error in HSE06's gap passes into these energies. Stiff modes rule the phonons' mean energy, so the Huang–Rhys factor is a lower bound. By these energies so much of what the capture frees goes to phonons that it would hardly give light, so its peak and width are only for information. In our tests in GaN, this method's emission peaks were 0.15 to 0.9 eV too low.", "The remaining notes are on the crystal's structure and ground state.", "The crystal lies 14 meV per atom above another structure of this formula, one built by analogy with a form of In₂S₃, in space group I4_1/amd.", "Another structure of this formula, a measured one (COD 2106380) in space group P6_1, lies 10 meV per atom below the crystal.", "At its size, the gap in r²SCAN+rVV10 is typically 20 to 40% too narrow, by our tests, and can be under half the real one."]}, "run_times": {"this_property": ["Our DFT code, r²SCAN single point, 2 runs (5 atoms): 4 s (64 k-points) and 12 s (243 k-points) on 4 vCPUs.", "Our DFT code, r²SCAN single point with band energies, 2 runs (5 atoms, 144 k-points): 8 s (bands at 8 k-points) and 21 s (bands at 163 k-points) on 4 vCPUs.", "Our DFT code, HSE06 single point with band energies (5 atoms, 135 k-points, bands at 1 k-point): 65 s on 16 vCPUs (Intel Xeon).", "Our DFT code, r²SCAN single point with band energies (5 atoms, 135 k-points, bands at 4 k-points): 9 s on 4 vCPUs (Intel Xeon).", "Our DFT code, r²SCAN DFPT Γ-point phonons, permittivity and Born charges with their ground state (5 atoms, 243 k-points, further k-points of its own for the field's response): 67 s on 16 vCPUs (Intel Xeon).", "pydefect, finite-size charge corrections, 11 runs: 2 to 3 s each on 4 vCPUs, summing to 27 s.", "Its runs, timed or not, include those on the perfect crystal, and any on an element, but not those behind its hull of competing phases."]}}